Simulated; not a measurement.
{"material": "amorphous SiO₂/largely crystalline HfO₂ with an oxide layer of 75% Li and 25% Ga", "family": "dipole layers between amorphous silica and largely crystalline hafnia", "design": {"dopant": "Li", "codopant": "Ga", "share": 25}, "added_cations_1e14_per_cm2": {"Ga": 1.81, "Li": 5.44}, "method": "Learned potentials made this structure. NEP89 quenched the two films, and PET-MAD relaxed them, and then, with every mass set to 25 u, melted the middle of the stack at 5000 K, held it at 3200 K for 4.5 ps, cooled it to 1400 K in 9 ps and then to 100 K, and relaxed it. r²SCAN at 500 eV (PAW, Γ point, dipole correction) then relaxed it for up to 12 steps, towards 0.12 eV/Å. Atoms tagged 0 stayed where the potentials put them, and those tagged 2 moved as one body. The undoped stacks' and crystalline oxides' values were calculated beforehand in the DFT code, with the same PAW files. A threshold shift is the vacuum step of a blank, which is the same stack with a layer of HfO₂, less this stack's.", "check_against_measurements": "This method missed its check: for six elements, differences between mean shifts were 0.32 V off, where 0.25 was allowed and predicting no change gives 0.44. That supports a large change's direction, and not its size. The other quantities are unchecked. No measured shift was compared for Ga. No measured shift was compared for Li.", "limits": "There is no silicon channel, gate metal or fixed charge, and the layer was put at the interface by hand. The potentials have no explicit long-range electrostatics. PET-MAD's energies favour large dipoles more than r²SCAN's do, so it probably exaggerates differences between layers. The slab's free faces can set its gap. The melt's height is fixed by an assumed volume for each oxide, which the added thickness mostly repeats.", "note": "This is one small glass. Its step scatters from glass to glass by 0.6 to 1.2 V, depending on the layer, so only the mean of many is a prediction. A state's shares are as the DFT code divides it among the atoms, and another division would give other shares.", "zero_of_the_shifts": "The blank only adds HfO₂ to HfO₂, which should shift nothing, yet its vacuum step lies 0.26 ± 0.05 V from that of the stack with no layer, for an unknown cause. So the zero of these shifts is unsure by about that much, and those from the blank were mostly more negative than the measured ones.", "threshold_shift_of_all_cells_V": {"mean": -0.715, "standard_error": 0.075, "cells": 126, "mean_from_the_stack_with_no_layer": -0.449}, "r2SCAN": {"vacuum_step_hafnia_less_silica_eV": -1.23, "slab_gap_eV": 3.406, "highest_filled_state_shares": {"Si": 0.05, "O": 0.94, "Hf": 0.0, "Ga": 0.0, "Li": 0.01}, "lowest_empty_state_shares": {"Si": 0.04, "O": 0.51, "Hf": 0.25, "Ga": 0.17, "Li": 0.03}, "threshold_shift_V": -0.296, "largest_force_left_eV_per_angstrom": 0.08, "dopants": {"Ga": {"effective_coordination_number": 2.98, "oxygen_bond_angstrom": 1.771, "share_of_its_oxygens_on_Si": 0.67, "share_of_its_oxygens_on_Hf": 0.33}, "Li": {"effective_coordination_number": 3.62, "oxygen_bond_angstrom": 2.026, "share_of_its_oxygens_on_Si": 0.58, "share_of_its_oxygens_on_Hf": 0.58}}, "Si_O_Si_bridges": 42, "oxygens_on_one_Si": 12, "O_O_bonds": 0}, "structure_from_the_learned_potentials": {"cell_angstrom": [10.5, 10.5, 28.0], "elements": "Si Si O O Si O Si O Si Si O O O O O O Si O O Si O O Si O O O O O Si O O O O Si O O Si Si O O Si O Si Si O O Si Si O O O O O O Si O O O O O O O Si O O Si O Si Si O O Si O O O Hf Hf O Hf Hf O Hf Hf O O O O O O Hf O O O O O O O O O Hf Hf O O O Hf Hf O O O Hf O O O O Hf O Hf O O Hf Hf O Hf Hf Hf Hf O O O O O Hf O Hf O O O O O Hf O O O Hf Ga O Li O Li O O Li Li Li Ga Li O O", "tags": "10101111000111100010000110110000000110011110001110101001110001100001000111221222111212212211122122212112111212222121112212112121112222112121112211111111111111", "positions_angstrom": [[10.439, 2.278, 12.409], [3.743, 7.962, 6.307], [10.002, 5.584, 13.9], [6.683, 7.696, 8.202], [8.675, 6.496, 14.135], [1.218, 7.778, 9.646], [5.687, 10.043, 12.225], [2.69, 5.598, 9.289], [7.82, 4.75, 7.36], [2.595, 2.684, 7.636], [5.491, 1.182, 6.473], [2.743, 0.937, 13.206], [4.877, 5.761, 12.744], [6.911, 9.054, 12.687], [5.786, 9.938, 10.608], [7.615, 5.301, 8.878], [2.109, 6.927, 8.616], [10.08, 1.79, 8.472], [6.361, 6.407, 10.719], [6.416, 6.373, 9.086], [4.412, 10.348, 8.435], [3.906, 3.559, 7.955], [4.159, 0.345, 6.899], [9.82, 9.024, 10.927], [7.354, 3.073, 15.347], [9.396, 4.462, 7.196], [3.688, 3.428, 13.085], [4.178, 1.482, 10.611], [6.806, 7.455, 6.59], [1.114, 6.364, 7.484], [6.284, 1.548, 8.969], [2.072, 2.208, 9.072], [2.573, 7.153, 5.454], [4.028, 4.717, 9.076], [5.128, 5.672, 8.423], [0.164, 2.685, 10.837], [10.078, 7.867, 9.735], [6.64, 1.864, 7.404], [7.368, 5.939, 6.334], [2.233, 5.503, 12.313], [2.811, 9.823, 13.32], [9.102, 8.058, 14.215], [0.507, 9.985, 11.487], [9.496, 8.738, 6.662], [3.752, 9.564, 6.006], [1.523, 3.654, 6.963], [2.593, 2.404, 13.784], [0.691, 1.714, 9.636], [4.229, 4.328, 10.674], [0.493, 5.216, 5.267], [6.616, 3.904, 12.242], [6.892, 3.44, 7.127], [1.112, 2.955, 13.329], [9.544, 8.254, 8.223], [1.056, 6.641, 5.892], [9.324, 6.647, 10.374], [4.308, 9.42, 12.863], [1.012, 0.239, 10.162], [3.296, 7.754, 7.871], [2.926, 1.389, 6.745], [8.011, 1.134, 7.006], [1.69, 9.23, 12.277], [3.675, 4.814, 12.167], [10.473, 7.84, 5.709], [5.292, 7.533, 5.974], [9.605, 1.288, 6.978], [10.063, 10.273, 6.597], [5.094, 0.63, 9.695], [0.107, 3.94, 6.258], [7.954, 8.522, 6.12], [10.096, 2.412, 5.87], [6.388, 5.498, 12.154], [5.796, 2.488, 19.068], [7.61, 6.298, 12.889], [1.903, 4.103, 20.916], [8.622, 0.602, 22.298], [6.907, 2.566, 17.248], [4.621, 7.608, 20.723], [3.376, 0.604, 22.308], [6.037, 2.354, 21.198], [2.958, 7.918, 17.406], [1.753, 9.392, 16.673], [1.864, 2.288, 17.26], [9.873, 4.106, 20.712], [0.594, 2.307, 19.052], [9.872, 0.605, 20.716], [4.672, 2.357, 22.674], [5.445, 9.373, 19.067], [4.622, 0.608, 20.72], [0.789, 5.854, 21.198], [8.593, 1.992, 18.25], [5.445, 4.202, 16.979], [8.02, 4.288, 17.749], [9.871, 7.605, 20.713], [1.902, 7.606, 20.918], [3.044, 0.259, 17.394], [9.92, 2.357, 22.672], [7.48, 9.355, 22.722], [7.479, 5.85, 22.727], [6.875, 5.897, 17.157], [6.037, 9.354, 21.2], [8.193, 6.789, 18.268], [0.209, 3.66, 16.823], [2.229, 2.354, 22.733], [9.77, 7.795, 18.563], [9.866, 0.482, 18.561], [8.194, 0.658, 14.435], [2.23, 9.355, 22.733], [0.457, 7.696, 16.913], [3.374, 7.604, 22.31], [7.151, 0.604, 20.906], [4.622, 4.112, 20.722], [1.902, 0.604, 20.92], [3.308, 2.334, 18.733], [0.789, 2.354, 21.202], [2.682, 4.208, 17.33], [7.354, 2.288, 13.582], [5.749, 5.827, 19.059], [9.921, 9.35, 22.672], [8.626, 7.601, 22.299], [9.776, 3.886, 18.527], [7.478, 2.352, 22.721], [4.628, 0.73, 18.554], [4.582, 7.542, 18.59], [0.788, 9.353, 21.201], [1.851, 6.111, 17.344], [7.152, 4.104, 20.908], [3.236, 5.97, 18.88], [0.528, 0.592, 16.89], [2.729, 2.49, 15.371], [7.148, 7.602, 20.914], [3.374, 4.104, 22.309], [9.92, 5.852, 22.669], [8.625, 4.102, 22.297], [7.966, 5.916, 15.448], [0.666, 9.379, 19.077], [4.671, 5.855, 22.684], [8.66, 9.472, 18.166], [2.228, 5.855, 22.729], [4.266, 4.174, 18.657], [2.351, 9.364, 14.801], [0.375, 5.778, 18.86], [4.673, 9.357, 22.679], [6.034, 5.852, 21.205], [8.154, 9.52, 13.895], [5.769, 7.555, 17.004], [5.036, 2.551, 11.701], [5.96, 1.068, 12.765], [6.816, 9.382, 17.588], [9.08, 2.92, 12.886], [10.386, 0.639, 12.476], [9.182, 4.908, 10.119], [3.63, 4.268, 15.675], [9.154, 4.151, 15.533], [1.282, 5.592, 13.841], [7.958, 7.694, 11.464], [2.199, 5.761, 15.342], [5.996, 0.78, 17.11]]}, "structure_after_r2SCAN": {"cell_angstrom": [10.5, 10.5, 28.0], "elements": "Si Si O O Si O Si O Si Si O O O O O O Si O O Si O O Si O O O O O Si O O O O Si O O Si Si O O Si O Si Si O O Si Si O O O O O O Si O O O O O O O Si O O Si O Si Si O O Si O O O Hf Hf O Hf Hf O Hf Hf O O O O O O Hf O O O O O O O O O Hf Hf O O O Hf Hf O O O Hf O O O O Hf O Hf O O Hf Hf O Hf Hf Hf Hf O O O O O Hf O Hf O O O O O Hf O O O Hf Ga O Li O Li O O Li Li Li Ga Li O O", "tags": "10101111000111100010000110110000000110011110001110101001110001100001000111221222111212212211122122212112111212222121112212112121112222112121112211111111111111", "positions_angstrom": [[10.473, 2.301, 12.391], [3.743, 7.962, 6.307], [10.094, 5.748, 13.796], [6.683, 7.696, 8.202], [8.786, 6.696, 14.016], [1.228, 7.782, 9.647], [5.733, 10.144, 12.23], [2.684, 5.59, 9.282], [7.82, 4.75, 7.36], [2.595, 2.684, 7.636], [5.491, 1.182, 6.473], [2.839, 1.054, 13.19], [4.936, 5.849, 12.744], [6.988, 9.189, 12.675], [5.802, 9.983, 10.614], [7.615, 5.301, 8.878], [2.109, 6.927, 8.616], [10.08, 1.79, 8.472], [6.374, 6.481, 10.704], [6.416, 6.373, 9.086], [4.412, 10.348, 8.435], [3.906, 3.559, 7.955], [4.159, 0.345, 6.899], [9.862, 9.03, 10.94], [7.465, 3.329, 15.255], [9.396, 4.462, 7.196], [3.73, 3.537, 13.046], [4.172, 1.515, 10.59], [6.806, 7.455, 6.59], [1.114, 6.364, 7.484], [6.284, 1.548, 8.969], [2.072, 2.208, 9.072], [2.573, 7.153, 5.454], [4.028, 4.717, 9.076], [5.128, 5.672, 8.423], [0.191, 2.681, 10.819], [10.089, 7.876, 9.735], [6.64, 1.864, 7.404], [7.368, 5.939, 6.334], [2.304, 5.625, 12.266], [2.877, 9.945, 13.324], [9.27, 8.244, 13.985], [0.546, 9.999, 11.494], [9.496, 8.738, 6.662], [3.752, 9.564, 6.006], [1.523, 3.654, 6.963], [2.64, 2.524, 13.75], [0.696, 1.707, 9.627], [4.28, 4.38, 10.668], [0.493, 5.216, 5.267], [6.682, 4.012, 12.194], [6.892, 3.44, 7.127], [1.14, 2.979, 13.295], [9.544, 8.254, 8.223], [1.056, 6.641, 5.892], [9.306, 6.674, 10.366], [4.371, 9.511, 12.888], [1.024, 0.234, 10.15], [3.296, 7.754, 7.871], [2.926, 1.389, 6.745], [8.011, 1.134, 7.006], [1.759, 9.304, 12.296], [3.736, 4.916, 12.144], [10.473, 7.84, 5.709], [5.292, 7.533, 5.974], [9.605, 1.288, 6.978], [10.063, 10.273, 6.597], [5.088, 0.643, 9.691], [0.107, 3.94, 6.258], [7.954, 8.522, 6.12], [10.096, 2.412, 5.87], [6.442, 5.6, 12.141], [5.912, 2.842, 18.981], [7.666, 6.423, 12.839], [2.017, 4.463, 20.823], [8.736, 0.962, 22.205], [7.018, 2.912, 17.175], [4.735, 7.968, 20.629], [3.49, 0.964, 22.214], [6.15, 2.714, 21.104], [3.053, 8.258, 17.371], [1.824, 9.721, 16.682], [1.974, 2.622, 17.212], [9.987, 4.466, 20.619], [0.702, 2.665, 18.971], [9.986, 0.965, 20.622], [4.786, 2.718, 22.581], [5.571, 9.722, 18.969], [4.735, 0.968, 20.627], [0.903, 6.214, 21.104], [8.699, 2.35, 18.189], [5.573, 4.54, 16.879], [8.147, 4.629, 17.622], [9.984, 7.965, 20.62], [2.016, 7.966, 20.824], [3.14, 0.589, 17.362], [10.034, 2.717, 22.579], [7.594, 9.715, 22.628], [7.593, 6.21, 22.634], [6.982, 6.234, 17.062], [6.15, 9.714, 21.106], [8.314, 7.111, 18.179], [0.328, 4.026, 16.754], [2.343, 2.714, 22.64], [9.865, 8.136, 18.48], [9.957, 0.838, 18.474], [8.246, 0.813, 14.436], [2.344, 9.715, 22.639], [0.552, 8.016, 16.844], [3.488, 7.964, 22.216], [7.265, 0.964, 20.813], [4.736, 4.472, 20.629], [2.015, 0.964, 20.826], [3.429, 2.684, 18.66], [0.903, 2.714, 21.108], [2.815, 4.541, 17.224], [7.398, 2.419, 13.557], [5.875, 6.176, 18.962], [10.035, 9.71, 22.579], [8.739, 7.961, 22.206], [9.884, 4.249, 18.442], [7.592, 2.712, 22.628], [4.745, 1.072, 18.465], [4.706, 7.891, 18.493], [0.902, 9.714, 21.108], [1.966, 6.442, 17.273], [7.266, 4.464, 20.814], [3.363, 6.299, 18.792], [0.625, 0.954, 16.82], [2.814, 2.718, 15.323], [7.262, 7.962, 20.821], [3.488, 4.464, 22.215], [10.034, 6.212, 22.576], [8.738, 4.462, 22.204], [8.101, 6.23, 15.38], [0.788, 9.737, 18.967], [4.785, 6.215, 22.591], [8.77, 9.817, 18.081], [2.342, 6.215, 22.635], [4.39, 4.517, 18.559], [2.406, 9.56, 14.814], [0.506, 6.126, 18.793], [4.787, 9.717, 22.585], [6.148, 6.212, 21.112], [8.291, 9.712, 13.792], [5.877, 7.892, 16.901], [5.066, 2.622, 11.64], [6.01, 1.179, 12.729], [6.909, 9.749, 17.438], [9.111, 2.975, 12.806], [10.402, 0.655, 12.476], [9.09, 4.922, 10.238], [3.715, 4.562, 15.557], [9.259, 4.415, 15.469], [1.37, 5.909, 13.777], [7.95, 7.829, 11.423], [2.297, 6.109, 15.257], [6.093, 1.135, 17.012]]}, "run_times": ["melt and quench of 2 cells with the learned potential PET-MAD, 64 runs (158 atoms): 2,067 to 6,569 s each on 4 vCPUs (AMD EPYC, Intel Xeon).", "r²SCAN relaxation, 126 runs (158 atoms): 96 to 869 s each on 16 vCPUs (AMD EPYC, Intel Xeon).", "HSE06 single point, 4 runs (158 atoms): 362 to 880 s each on 16 vCPUs (AMD EPYC, Intel Xeon)."]}